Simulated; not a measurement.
{"formula": "Pt5Ag2Zn", "space_group": "I4/mmm", "property": "optical response and colour of a metal", "method": {"name": "r²SCAN", "program": "dft", "known_error": "In our tests on 21 metals, its reflectance near 633 nm missed the measured one by 4 percentage points in the median, but by 19 to 28 in copper, TiN and AuAl₂, and in an earlier test by 38 in VN."}, "notes": ["The spectrum is that of independent particles, without local fields or spin–orbit coupling. The free electrons' damping isn't calculated, but taken as 0.1 eV. The transitions between bands are smeared by 0.1 eV, and their lifetimes, which would smooth peaks and dips, are left out.", "A reflectance is a flat surface's at normal incidence, and the colour is that of its mirror reflection in daylight. They and ε are means over polarisations. The film is free-standing and has that mean ε, and the sunlight is AM1.5G. The sphere is far smaller than the wavelength, and a value for a range is a mean over photon energy.", "r²SCAN puts the filled d bands of Ag too high, so any transitions from them begin too low, in a true metal by some tenths of an eV.", "The lowest plasmon is taken as the first energy at which ε₁ rises through zero with an ε₂ under 2, or under 5 if that zero is sharp. The strongest peak of energy loss can lie far higher. Over 8 eV ε₁ often grazes zero, so the plasmon can be many eV wide, and another zero could have counted. Its energy hasn't been tested against measurement."], "values": {"unscreened_plasma_energy_of_free_electrons_eV": 4.21, "least_unscreened_plasma_energy_over_polarisations_eV": 3.17, "polarisation_of_plasmon_and_onset": "across c", "lowest_plasmon_eV": 23.96, "interband_onset_eV": null, "reflectance_percent": {"450 nm": 65, "550 nm": 66, "633 nm": 68, "650 nm": 69}, "permittivity_at_633_nm": {"ε1": -12, "ε2": 25}, "interband_ε2": {"0.5 eV": 96, "0.75 eV": 76, "1 eV": 57, "1.25 eV": 52, "1.5 eV": 39, "2 eV": 24, "3 eV": 12, "5 eV": 4.7}, "plasmonic_quality_−ε1/ε2_at_633_nm": 0.5, "colour_CIELAB": {"L*": 85, "a*": 0, "b*": 1, "C*": 1}, "sunlight_absorbed_by_an_opaque_piece_percent": 31, "daylight_through_a_10_nm_film_percent": 17, "width_of_hyperbolic_range_eV": 0.0, "absorption_of_a_small_sphere_in_water_um2_per_um3": {"400 to 700 nm": 13, "700 to 1350 nm": 3.0}, "mean_interband_ε2_from_800_to_2500_nm": 62}, "structure": {"cell": {"a": 3.963, "c": 15.758}, "sites": [["Pt", "2a", 0, 0, 0], ["Pt", "8g", 0, 0.5, 0.1175], ["Ag", "4e", 0, 0, 0.2498], ["Zn", "2b", 0, 0, 0.5]], "relaxed_in": "r²SCAN", "starting_structure": "a calculated one from the Alexandria database"}, "ground_state": {"method": "r²SCAN", "program": "dft", "energy_above_hull_meV_per_atom": 42, "magnetic_order": "none"}, "notes_on_the_results": {"notes": ["The free electrons' plasma energy is 4.21 eV (4.6 across c and 3.2 along c). The plasmon is given for light polarised across c, where the crystal conducts best. That polarisation's ε₁ first rises through zero at 6.02 eV, but with an ε₂ of 4.4 that is too damped to count as a plasmon. With such a loss a zero counts only if its width is under a fifth of its energy, and this one's width is more than that energy. The lowest zero that is sharp, or has little loss, is the plasmon at 23.96 eV.", "For light polarised across c, the ε₂ of the transitions between bands is already over 1 at 0.3 eV, the lowest energy that is looked at, so no onset is given. A clear window, in which it stays under 1 just above the plasmon, is looked for only where the plasmon lies under 5 eV.", "At 633 nm, depending on the polarisation, it reflects 67% across c and 70% along c, a contrast of 3 points.", "The absorption of a small sphere of it in water has no strong, clear peak between 0.5 and 5 eV, but rises to 98 μm² per μm³ by 5 eV. The sphere's plasmon needs ε₁ near −3.5 and a small ε₂.", "From 6.48 eV to 7.05 eV, ε₁ is negative for one polarisation and positive for another, and that is the widest of several such stretches. But to count as hyperbolic it has to be larger in size than ε₂ in both, and no such range is 0.05 eV wide. Within that stretch it comes nearest at 6.68 eV, where ε is −0.24 + 4.3i across c and 0.72 + 4.4i along c."]}, "run_times": {"this_property": ["r²SCAN single point with independent-particle optics (8 atoms, 512 k-points, 135 bands, k·p interpolation between the k-points): 1.8 min on 4 vCPUs (AMD EPYC)."]}}